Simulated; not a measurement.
{"series": "Single impacts of Kr at 25 eV on Si(100), along the normal, aimed at a point 0.1 Å from the highest atom of the first element in the host's formula", "what_changes": "the surface's ending or coverage, and with it the atoms at the aim", "about": "These values are gathered from the members' own records, and the series may have further members that aren't given here. A pair of members is compared in the methods that have both. The methods disagree on it if two put it in opposite orders, each by more than any stated margin, and it's otherwise too close to tell if one is within that margin. Signs are counted likewise. A percentage is null where the mean size is within the margin. Agreement between methods doesn't show that they're right.", "quantities": [{"quantity": "the share of its energy that the projectile takes away, in %", "methods_and_checks": ["Each value is from one trajectory of a neutral atom into a slab at rest, by Born–Oppenheimer dynamics in VASP in the functional that is named. It hasn't been checked against measurements. The periodic cells are small, which can change what leaves and the damage. Such cells were tested against much larger ones with Ar, on a learned potential. Where either cell lost an atom off its top, both lost as many in about 70%. The counts of broken bonds differed by 28% of their mean. Bonds are judged by distance."], "members": [{"member": "Si(100)-(2×1), with one Br on each dimer atom", "note": "In r²SCAN: The Kr is reflected, and keeps 0.95 eV (3.8% of its energy). Nothing else leaves within 641 fs. Once relaxed, atoms of the slab that have moved by over 1 Å: 2 Br (the deepest began 2.1 Å above the host's top), of which 1 took a like atom's place. The furthest move is 9.10 Å. Bonds between its remaining atoms that are broken: 2 Si–Br and 1 Si–Si. New ones: 5 Si–Br (2.23 to 2.84 Å).", "r²SCAN": 3.8}, {"member": "Si(100)-(2×1), with one Cl on each dimer atom", "note": "In r²SCAN: The Kr is reflected, and keeps 1.15 eV (4.6% of its energy). Nothing else leaves within 629 fs. Once relaxed, atoms of the slab that have moved by over 1 Å: 1 Cl (it began 1.9 Å above the host's top). The furthest move is 8.95 Å. Bonds between its remaining atoms that are broken: 1 Si–Cl and 1 Si–Si. New ones: 2 Si–Cl (2.12 to 2.16 Å).", "r²SCAN": 4.6, "PBEsol": 4.5, "RPBE": 5.9}, {"member": "Si(100)-(2×1), with one F on each dimer atom", "note": "In r²SCAN: The Kr is reflected, and keeps 1.23 eV (4.9% of its energy). Nothing else leaves within 597 fs. Once relaxed, atoms of the slab that have moved by over 1 Å: 2 Si and 1 F (the deepest began level with the host's top). The furthest move is 7.55 Å. Bonds between its remaining atoms that are broken: 2 Si–Si and 1 Si–F. New ones: 2 Si–F and 1 Si–Si (1.76 to 2.68 Å).", "r²SCAN": 4.9}, {"member": "Si(100)-(2×1), with one H on each dimer atom", "note": "In r²SCAN: The Kr is reflected, and keeps 2.87 eV (11.5% of its energy). Nothing else leaves within 471 fs. Once relaxed, atoms of the slab that have moved by over 1 Å: 1 Si and 1 H (the deepest began level with the host's top). The furthest move is 8.82 Å. Bonds between its remaining atoms that are broken: 4 Si–Si. New ones: 4 Si–Si and 1 Si–H (1.61 to 2.71 Å). Its own record lists a doubt.", "r²SCAN": 11.5}, {"member": "bare Si(100), with buckled dimers (p(2×2))", "note": "In r²SCAN: The Kr is reflected, and keeps 2.33 eV (9.3% of its energy). Nothing else leaves within 610 fs. Once relaxed, atoms of the slab that have moved by over 1 Å: 2 Si (the deepest began 4.3 Å beneath the host's top). The furthest move is 1.60 Å. Bonds between its remaining atoms that are broken: 3 Si–Si. New ones: 9 Si–Si (2.34 to 2.62 Å). Its own record lists a doubt.", "r²SCAN": 9.3}, {"member": "bare Si(100), with buckled dimers (p(2×2)), after adding 10.2 Cl per nm²", "note": "In r²SCAN: The Kr is reflected, and keeps 0.90 eV (3.6% of its energy). Knocked off the top: SiCl₂. Once relaxed, atoms of the slab that have moved by over 1 Å: 1 Si and 5 Cl (the deepest began 2.3 Å beneath the host's top), of which 1 took a like atom's place. The furthest move is 3.00 Å. Bonds between its remaining atoms that are broken: 2 Si–Si and 1 Si–Cl. New ones: 3 Si–Cl and 1 Si–Si (2.05 to 2.44 Å). Its own record lists a doubt.", "r²SCAN": 3.6}, {"member": "bare Si(100), with buckled dimers (p(2×2)), after adding 13.5 F per nm²", "note": "In r²SCAN: The Kr is reflected, and keeps 0.60 eV (2.4% of its energy). Nothing else leaves within 554 fs. Once relaxed, atoms of the slab that have moved by over 1 Å: 3 Si and 2 F (the deepest began 6.3 Å beneath the host's top), of which 1 took a like atom's place. The furthest move is 4.79 Å. Bonds between its remaining atoms that are broken: 6 Si–Si and 1 Si–F. New ones: 8 Si–Si and 1 Si–F (1.59 to 2.75 Å). Its own record lists a doubt.", "r²SCAN": 2.4}]}, {"quantity": "the projectile's greatest depth beneath the top layer of Si atoms, in Å", "methods_and_checks": ["Each value is from one trajectory of a neutral atom into a slab at rest, by Born–Oppenheimer dynamics in VASP in the functional that is named. It hasn't been checked against measurements. That layer's height is the one above which the slab at rest has about one such atom per 30 Å²."], "members": [{"member": "Si(100)-(2×1), with one Br on each dimer atom", "note": "Its highest Si, which is bonded to 3 Si and 1 Br, lies 0.0 Å above that layer, and its highest atom of any kind 2.1 Å.", "r²SCAN": -2.76}, {"member": "Si(100)-(2×1), with one Cl on each dimer atom", "note": "Its highest Si, which is bonded to 3 Si and 1 Cl, lies 0.0 Å above that layer, and its highest atom of any kind 1.9 Å.", "r²SCAN": -0.4, "PBEsol": -0.15, "RPBE": -0.37}, {"member": "Si(100)-(2×1), with one F on each dimer atom", "note": "Its highest Si, which is bonded to 3 Si and 1 F, lies 0.0 Å above that layer, and its highest atom of any kind 1.5 Å.", "r²SCAN": -0.06}, {"member": "Si(100)-(2×1), with one H on each dimer atom", "note": "Its highest Si, which is bonded to 3 Si and 1 H, lies 0.0 Å above that layer, and its highest atom of any kind 1.4 Å. Its own record lists a doubt.", "r²SCAN": 1.7}, {"member": "bare Si(100), with buckled dimers (p(2×2))", "note": "Its highest Si, which is bonded to 3 Si, lies 0.0 Å above that layer, and its highest atom of any kind 0.0 Å. Its own record lists a doubt.", "r²SCAN": 1.54}, {"member": "bare Si(100), with buckled dimers (p(2×2)), after adding 10.2 Cl per nm²", "note": "Its highest Si, which is bonded to 1 Si and 3 Cl, lies 2.8 Å above that layer, and its highest atom of any kind 3.8 Å. Its own record lists a doubt.", "r²SCAN": -4.02}, {"member": "bare Si(100), with buckled dimers (p(2×2)), after adding 13.5 F per nm²", "note": "Its highest Si, which is bonded to 2 Si and 2 F, lies 0.2 Å above that layer, and its highest atom of any kind 1.2 Å. Its own record lists a doubt.", "r²SCAN": -1.31}]}, {"quantity": "the greatest kinetic energy of any of the slab's atoms, in eV", "methods_and_checks": ["Each value is from one trajectory of a neutral atom into a slab at rest, by Born–Oppenheimer dynamics in VASP in the functional that is named. It hasn't been checked against measurements."], "members": [{"member": "Si(100)-(2×1), with one Br on each dimer atom", "r²SCAN": 15.51}, {"member": "Si(100)-(2×1), with one Cl on each dimer atom", "r²SCAN": 13.6, "PBEsol": 13.84, "RPBE": 13.39}, {"member": "Si(100)-(2×1), with one F on each dimer atom", "r²SCAN": 10.74}, {"member": "Si(100)-(2×1), with one H on each dimer atom", "note": "Its own record lists a doubt.", "r²SCAN": 9.4}, {"member": "bare Si(100), with buckled dimers (p(2×2))", "note": "Its own record lists a doubt.", "r²SCAN": 13.22}, {"member": "bare Si(100), with buckled dimers (p(2×2)), after adding 10.2 Cl per nm²", "note": "Its own record lists a doubt.", "r²SCAN": 3.51}, {"member": "bare Si(100), with buckled dimers (p(2×2)), after adding 13.5 F per nm²", "note": "Its own record lists a doubt.", "r²SCAN": 7.07}]}, {"quantity": "the potential energy at the step with the greatest force on the projectile, in eV", "methods_and_checks": ["Single points in VASP on structures from one r²SCAN trajectory for each member, counted from the slab at rest and the projectile far away. All the methods share those structures, and what an impact leaves is partly chance, so their agreement doesn't make a jump between members a trend. No such energy has been checked against a measurement."], "members": [{"member": "Si(100)-(2×1), with one Br on each dimer atom", "r²SCAN": 11.62, "r²SCAN+rVV10": 11.47, "PBEsol": 10.82, "RPBE": 11.8}, {"member": "Si(100)-(2×1), with one Cl on each dimer atom", "r²SCAN": 7.79, "r²SCAN+rVV10": 7.66, "PBEsol": 7.2, "RPBE": 7.98}, {"member": "Si(100)-(2×1), with one F on each dimer atom", "r²SCAN": 5.66, "r²SCAN+rVV10": 5.54, "PBEsol": 5.35, "RPBE": 6.02}, {"member": "Si(100)-(2×1), with one H on each dimer atom", "note": "Its own record lists a doubt.", "r²SCAN": 8.73, "r²SCAN+rVV10": 8.54, "PBEsol": 8.04, "RPBE": 9.17}, {"member": "bare Si(100), with buckled dimers (p(2×2))", "note": "Its own record lists a doubt.", "r²SCAN": 5.96, "r²SCAN+rVV10": 5.8, "PBEsol": 5.46, "RPBE": 6.43}, {"member": "bare Si(100), with buckled dimers (p(2×2)), after adding 10.2 Cl per nm²", "note": "Its own record lists a doubt.", "r²SCAN": 12.06, "r²SCAN+rVV10": 11.89, "PBEsol": 11.13, "RPBE": 12.43}, {"member": "bare Si(100), with buckled dimers (p(2×2)), after adding 13.5 F per nm²", "note": "Its own record lists a doubt.", "r²SCAN": 10.26, "r²SCAN+rVV10": 10.09, "PBEsol": 9.62, "RPBE": 10.76}], "agreement": {"margin": 0.2, "all methods": {"on_each_member's_sign": {"agree": 7, "disagree": 0}, "on_each_pair's_order": {"agree": 20, "disagree": 0, "too_close_to_tell": 1}}, "r²SCAN+rVV10 against r²SCAN": {"on_each_member's_sign": {"agree": 7, "disagree": 0}, "on_each_pair's_order": {"agree": 21, "disagree": 0}, "mean_difference": -0.156, "mean_absolute_difference_as_percent_of_the_mean_size": 1.8, "mean_absolute_difference_in_changes_between_members_as_percent_of_their_mean_size": 0.9}, "PBEsol against r²SCAN": {"on_each_member's_sign": {"agree": 7, "disagree": 0}, "on_each_pair's_order": {"agree": 20, "disagree": 0, "too_close_to_tell": 1}, "mean_difference": -0.637, "mean_absolute_difference_as_percent_of_the_mean_size": 7.2, "mean_absolute_difference_in_changes_between_members_as_percent_of_their_mean_size": 7.8}, "RPBE against r²SCAN": {"on_each_member's_sign": {"agree": 7, "disagree": 0}, "on_each_pair's_order": {"agree": 21, "disagree": 0}, "mean_difference": 0.359, "mean_absolute_difference_as_percent_of_the_mean_size": 4.0, "mean_absolute_difference_in_changes_between_members_as_percent_of_their_mean_size": 4.8}}}, {"quantity": "the lasting energy of the relaxed slab and of all that left it, in eV", "methods_and_checks": ["Single points in VASP on structures from one r²SCAN trajectory for each member, counted from the slab at rest and the projectile far away. All the methods share those structures, and what an impact leaves is partly chance, so their agreement doesn't make a jump between members a trend. No such energy has been checked against a measurement. The periodic cells are small, which can change what leaves and the damage. Such cells were tested against much larger ones with Ar, on a learned potential. Where either cell lost an atom off its top, both lost as many in about 70%. The counts of broken bonds differed by 28% of their mean. Bonds are judged by distance."], "members": [{"member": "Si(100)-(2×1), with one Br on each dimer atom", "note": "One k-point couples the damage to its periodic images, so each method's value includes +0.28 eV, by which a shifted 2×2 mesh changes r²SCAN's on the same structures.", "r²SCAN": 5.82, "r²SCAN+rVV10": 5.72, "PBEsol": 4.81, "RPBE": 5.52}, {"member": "Si(100)-(2×1), with one Cl on each dimer atom", "note": "One k-point couples the damage to its periodic images, so each method's value includes +0.23 eV, by which a shifted 2×2 mesh changes r²SCAN's on the same structures.", "r²SCAN": 5.13, "r²SCAN+rVV10": 5.03, "PBEsol": 4.32, "RPBE": 5.02}, {"member": "Si(100)-(2×1), with one F on each dimer atom", "note": "One k-point couples the damage to its periodic images, so each method's value includes +0.41 eV, by which a shifted 2×2 mesh changes r²SCAN's on the same structures.", "r²SCAN": 6.6, "r²SCAN+rVV10": 6.52, "PBEsol": 5.69, "RPBE": 6.21}, {"member": "Si(100)-(2×1), with one H on each dimer atom", "note": "One k-point couples the damage to its periodic images, so each method's value includes +0.61 eV, by which a shifted 2×2 mesh changes r²SCAN's on the same structures. Its own record lists a doubt.", "r²SCAN": 8.0, "r²SCAN+rVV10": 7.89, "PBEsol": 6.89, "RPBE": 7.54}, {"member": "bare Si(100), with buckled dimers (p(2×2))", "note": "One k-point couples the damage to its periodic images, so each method's value includes +1.13 eV, by which a shifted 2×2 mesh changes r²SCAN's on the same structures. Its own record lists a doubt.", "r²SCAN": 3.8, "r²SCAN+rVV10": 3.77, "PBEsol": 3.01, "RPBE": 3.79}, {"member": "bare Si(100), with buckled dimers (p(2×2)), after adding 10.2 Cl per nm²", "note": "One k-point couples the damage to its periodic images, so each method's value includes +0.00 eV, by which a shifted 2×2 mesh changes r²SCAN's on the same structures. Its own record lists a doubt.", "r²SCAN": 3.84, "r²SCAN+rVV10": 4.14, "PBEsol": 3.79, "RPBE": 3.17}, {"member": "bare Si(100), with buckled dimers (p(2×2)), after adding 13.5 F per nm²", "note": "One k-point couples the damage to its periodic images, so each method's value includes +0.30 eV, by which a shifted 2×2 mesh changes r²SCAN's on the same structures. Its own record lists a doubt.", "r²SCAN": 4.34, "r²SCAN+rVV10": 4.31, "PBEsol": 3.49, "RPBE": 3.98}], "agreement": {"margin": 0.3, "all methods": {"on_each_member's_sign": {"agree": 7, "disagree": 0}, "on_each_pair's_order": {"agree": 18, "disagree": 1, "too_close_to_tell": 2}}, "r²SCAN+rVV10 against r²SCAN": {"on_each_member's_sign": {"agree": 7, "disagree": 0}, "on_each_pair's_order": {"agree": 19, "disagree": 0, "too_close_to_tell": 2}, "mean_difference": -0.0214, "mean_absolute_difference_as_percent_of_the_mean_size": 2.0, "mean_absolute_difference_in_changes_between_members_as_percent_of_their_mean_size": 7.3}, "PBEsol against r²SCAN": {"on_each_member's_sign": {"agree": 7, "disagree": 0}, "on_each_pair's_order": {"agree": 19, "disagree": 0, "too_close_to_tell": 2}, "mean_difference": -0.79, "mean_absolute_difference_as_percent_of_the_mean_size": 14.7, "mean_absolute_difference_in_changes_between_members_as_percent_of_their_mean_size": 19.0}, "RPBE against r²SCAN": {"on_each_member's_sign": {"agree": 7, "disagree": 0}, "on_each_pair's_order": {"agree": 19, "disagree": 0, "too_close_to_tell": 2}, "mean_difference": -0.329, "mean_absolute_difference_as_percent_of_the_mean_size": 6.1, "mean_absolute_difference_in_changes_between_members_as_percent_of_their_mean_size": 14.1}}}]}